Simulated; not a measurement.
{"formula": "ErFe2Si2", "space_group": "I4/mmm", "property": "electric field gradients and quadrupole couplings", "method": {"name": "r²SCAN", "program": "our DFT code", "known_error": "In our tests on 74 crystals, none a known magnet or with a U, 83 quadrupole couplings lay typically 10% from the measured ones, but small ones can be far off, and in four salts with nearly degenerate d orbitals Fe's Mössbauer splittings were mostly 1.6 to 3 times too large."}, "notes": ["The gradients are for atoms at rest. Vzz is the tensor's principal value of largest size.", "The gradients are those of the magnetic state, whose order, uneven filling of the orbitals or slight distortion can give a site a gradient or an asymmetry that the structure's symmetry forbids. Where it makes a site's atoms differ, the largest is given.", "In our tests on five metals of lanthanides with 4f in the core, each relaxed in both codes, our DFT code's and VASP's gradients at atoms other than the lanthanide and Pt differed by up to a quarter, and small ones and their asymmetries by more.", "The remaining notes are on the crystal's structure and ground state.", "Er is calculated as trivalent, with its 4f electrons held in the core, so their moment and levels are left out. Its PAW file is pslibrary's, regenerated with an added f projector that was set by agreement with VASP.", "r²SCAN can give a metal moments that are too large, or that the real one lacks, and can choose the wrong order."], "caution": "Some of these results are doubtful; see the notes after them.", "structure": {"cell": {"a": 3.83, "c": 10.421}, "sites": [["Er", "2a", 0, 0, 0], ["Fe", "4d", 0, 0.5, 0.25], ["Si", "4e", 0, 0, 0.3867]], "relaxed_in": "r²SCAN", "starting_structure": "a calculated one from the Materials Project"}, "values": {"sites": {"Er": {"Vzz_1e21_V_per_m2": null}, "Fe": {"Vzz_1e21_V_per_m2": -0.83, "asymmetry": 0.0, "Vzz_axis": "along c"}, "Si": {"Vzz_1e21_V_per_m2": 1.26, "asymmetry": 0.0}}}, "ground_state": {"method": "r²SCAN", "program": "our DFT code", "energy_above_hull_meV_per_atom": 0, "magnetic_order_without_4f_moments": "ferromagnetic"}, "notes_on_the_results": {"notes": ["In 10²¹ V/m², Vzz comes out as −2.31 (asymmetry 0.00) at Er. That isn't given as a value, since the 4f electrons are frozen as a round shell, which leaves out their own gradient.", "By Löwdin's projections, Fe's d orbitals hold 6.77 electrons, and dxy + dx²−y² − (dxz + dyz)/2 − dz² is −0.07, with z along the axis of Vzz. These counts move charge from anions to cations, so they compare only between sites with like neighbours, and to about 0.03 electron. A positive imbalance makes Vzz more positive, but uneven p orbitals, which aren't counted, often outweigh it.", "At Si, a coarser mesh of k-points may change the gradient by up to a quarter, or by 0.04 × 10²¹ V/m² where it is small."]}, "run_times": {"this_property": ["Our DFT code, r²SCAN single point with electric field gradients (5 atoms, 5,400 k-points, spin-polarised): 31 s on 16 vCPUs (AMD EPYC).", "Our DFT code, r²SCAN single point with electric field gradients (5 atoms, 2,304 k-points, spin-polarised): 33 s on 4 vCPUs (AMD EPYC).", "Our DFT code, r²SCAN single point (5 atoms, 1,125 k-points, spin-polarised): 28 s on 4 vCPUs (AMD EPYC).", "Together these used 12 vCPU-minutes."]}}